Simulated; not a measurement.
{"material": "amorphous Y₀.₉Ge₀.₁O₁.₅₅ on 4H-SiC", "family": "amorphous insulators on GaN and silicon carbide", "design": {"channel": "4H-SiC", "host": "Y", "guest": "Ge", "share": 0.1, "nitrogen": 0}, "what": "one cell of amorphous Y₀.₉Ge₀.₁O₁.₅₅", "formula": "Y36Ge4O62", "method": "Quenched from the melt with the learned potential PET-MAD, which also gave the vibrations, and relaxed with its cell in r²SCAN (our DFT code). The gap with vibrations is from one snapshot, so its difference from the gap at rest is noisy. A gap is at Γ. It passes over one filled level for every 20 anions, and up to as many empty ones that are spread over fewer than ten atoms. The optical permittivity is from r²SCAN in VASP.", "check_against_measurements": {"summary": "Barriers for holes were compared with 18 photoemission values from three groups, mostly of simple oxides on GaN. A change of insulator within one group's values was 0.63 eV off, against 1.03 eV for predicting no change, but among the metal oxides alone it was hardly better than predicting no change. Barriers for electrons failed the same check (1.6 eV off, no better than no change), and oxynitrides, the interface's own dipole and the other properties are unchecked.", "properties": {"barrier for holes": {"bar": "missed, with an error in a change of 0.63 eV, where 0.5 was allowed and predicting no change gives 1.03", "least_change_taken_as_resolved": "0.65 eV"}}, "failed": {"barrier for electrons": "an error in a change of 1.63 eV, against a bar of 0.50 and 1.60 for predicting no change"}}, "known_limit": "Against 12 measured cases on GaN and SiC, ten of this method's conduction edges were within about 0.8 eV, as often high as low. MgO's was about 3 eV too low, and that of an oxide of Al and Ti 1.5 eV too high. So a change in the barrier for electrons between insulators was no better than predicting none.", "caveats": ["By our own rule, a cell is partly crystallised if its cations' strongest Bragg peak is over half a perfect crystal's. Glassy ones have 0.15 to 0.4 of it, and some lie between.", "The hybrid's gaps of these glasses can miss those of real films by about 2 eV either way. Silica's is 9.9 eV against a measured 8.9 (Afanas'ev and Stesmans, 2000), and MgO's barriers on GaN are 2.3 eV for holes and 0.1 for electrons, against a measured 1.2 and 2.8 (Supardan and colleagues, 2019)."], "quench_ps": 13.8, "partly_crystallised": false, "density_g_cm3": 4.891, "optical_permittivity_zz": 3.644, "gap_ev": {"r2scan": 4.013, "hse06": 5.022, "dielectric_dependent_pbe0": 5.98, "dielectric_dependent_pbe0_with_vibrations": 5.787}, "cations": {"Ge": {"anions_around": 4.25, "median_bond_angstrom": 1.785}, "Y": {"anions_around": 6.278, "median_bond_angstrom": 2.285}}, "largest_force_left_ev_angstrom": 0.033, "structure_from_learned_potential": {"lattice_angstrom": [[11.521, 0.0, 0.0], [0.0, 11.521, 0.0], [0.0, 0.0, 11.521]], "sites_fractional": [["Y", 0.0027, 0.1167, 0.5577], ["O", 0.9476, 0.0339, 0.1913], ["Y", 0.016, 0.3596, 0.3764], ["O", 0.9044, 0.2585, 0.251], ["Y", 0.7725, 0.3839, 0.1982], ["O", 0.5285, 0.8861, 0.7715], ["O", 0.3101, 0.5576, 0.7721], ["O", 0.9774, 0.894, 0.9382], ["O", 0.0013, 0.711, 0.5347], ["Y", 0.977, 0.5538, 0.6452], ["Ge", 0.5474, 0.5968, 0.0955], ["Y", 0.4858, 0.3188, 0.0996], ["O", 0.8645, 0.353, 0.0299], ["O", 0.413, 0.1514, 0.1703], ["Y", 0.3458, 0.7759, 0.1305], ["O", 0.4044, 0.1919, 0.4757], ["O", 0.9945, 0.7798, 0.2992], ["Y", 0.5614, 0.0408, 0.1646], ["Y", 0.8686, 0.8275, 0.4725], ["O", 0.397, 0.7088, 0.9316], ["O", 0.1474, 0.508, 0.9897], ["O", 0.1288, 0.1689, 0.9379], ["Y", 0.2093, 0.6843, 0.8843], ["Y", 0.3991, 0.6461, 0.5925], ["Y", 0.4969, 0.3636, 0.4406], ["O", 0.2081, 0.027, 0.4237], ["Y", 0.8158, 0.1103, 0.3278], ["Y", 0.2857, 0.1839, 0.3075], ["O", 0.4737, 0.7394, 0.4495], ["O", 0.1181, 0.5508, 0.2506], ["O", 0.3642, 0.4844, 0.5133], ["O", 0.8789, 0.4931, 0.3294], ["O", 0.18, 0.7613, 0.0517], ["O", 0.8967, 0.8622, 0.6711], ["Y", 0.6145, 0.8064, 0.3459], ["Ge", 0.7665, 0.5327, 0.4254], ["O", 0.4253, 0.933, 0.0541], ["Ge", 0.3875, 0.9329, 0.7474], ["Y", 0.5055, 0.25, 0.7727], ["Y", 0.3066, 0.1032, 0.0135], ["Y", 0.7446, 0.2481, 0.6076], ["O", 0.0613, 0.6896, 0.7675], ["Y", 0.1065, 0.8311, 0.6518], ["O", 0.7483, 0.6837, 0.416], ["O", 0.3014, 0.3073, 0.0368], ["Y", 0.8362, 0.9495, 0.0632], ["Y", 0.3376, 0.8765, 0.4277], ["Y", 0.0276, 0.1883, 0.1118], ["Y", 0.7266, 0.9543, 0.7068], ["O", 0.1857, 0.0733, 0.1665], ["O", 0.2365, 0.8021, 0.2875], ["O", 0.7212, 0.9529, 0.2489], ["O", 0.7062, 0.3155, 0.8038], ["O", 0.8506, 0.5585, 0.7913], ["O", 0.1187, 0.0259, 0.681], ["O", 0.5821, 0.365, 0.6193], ["O", 0.666, 0.1874, 0.4338], ["O", 0.5341, 0.6145, 0.7277], ["O", 0.8858, 0.1123, 0.9798], ["O", 0.5922, 0.6209, 0.9481], ["O", 0.8954, 0.249, 0.486], ["O", 0.3871, 0.3579, 0.2757], ["Y", 0.2475, 0.445, 0.1679], ["Y", 0.569, 0.8361, 0.948], ["O", 0.1416, 0.2992, 0.2451], ["Y", 0.1251, 0.6627, 0.4022], ["O", 0.6649, 0.0069, 0.0114], ["O", 0.7391, 0.8451, 0.8695], ["Y", 0.2181, 0.4046, 0.6023], ["Y", 0.0389, 0.6794, 0.1399], ["O", 0.3901, 0.9678, 0.5951], ["O", 0.6644, 0.2249, 0.1562], ["O", 0.2392, 0.7462, 0.5365], ["O", 0.3566, 0.0706, 0.8045], ["O", 0.7991, 0.4925, 0.5709], ["O", 0.0877, 0.4943, 0.4993], ["O", 0.0828, 0.4276, 0.755], ["O", 0.6167, 0.4678, 0.1251], ["O", 0.2729, 0.8331, 0.7651], ["O", 0.6518, 0.4539, 0.3673], ["Y", 0.9611, 0.472, 0.9246], ["Y", 0.5501, 0.0586, 0.4959], ["O", 0.6921, 0.9153, 0.5144], ["O", 0.1475, 0.2484, 0.5179], ["O", 0.5657, 0.7384, 0.1562], ["O", 0.9171, 0.6361, 0.0098], ["Y", 0.2751, 0.1265, 0.6102], ["O", 0.8674, 0.1103, 0.7008], ["Y", 0.0908, 0.9513, 0.2864], ["Y", 0.7259, 0.2096, 0.9657], ["Y", 0.6806, 0.4911, 0.7357], ["Ge", 0.454, 0.5819, 0.8565], ["O", 0.398, 0.5745, 0.1279], ["O", 0.3167, 0.2861, 0.7181], ["O", 0.5269, 0.2044, 0.952], ["O", 0.4881, 0.9567, 0.3358], ["Y", 0.0065, 0.0567, 0.8443], ["O", 0.613, 0.1145, 0.6721], ["O", 0.9467, 0.9971, 0.427], ["Y", 0.8928, 0.748, 0.8502], ["Y", 0.2461, 0.3808, 0.8748], ["O", 0.4559, 0.4314, 0.8932]]}, "structure_after_r2scan": {"lattice_angstrom": [[11.599, -0.317, 0.381], [-0.317, 11.478, 0.134], [0.381, 0.134, 11.456]], "sites_fractional": [["Y", 0.0124, 0.1099, 0.5494], ["O", 0.9549, 0.0229, 0.1877], ["Y", 0.0114, 0.3705, 0.3624], ["O", 0.902, 0.2586, 0.2399], ["Y", 0.7602, 0.3732, 0.2005], ["O", 0.5274, 0.8909, 0.771], ["O", 0.3111, 0.5469, 0.7935], ["O", 0.9727, 0.9049, 0.9246], ["O", 0.0072, 0.7085, 0.5408], ["Y", 0.9716, 0.5492, 0.647], ["Ge", 0.552, 0.6051, 0.1001], ["Y", 0.4878, 0.3253, 0.0959], ["O", 0.8344, 0.3622, 0.0215], ["O", 0.4113, 0.1533, 0.1741], ["Y", 0.3392, 0.7674, 0.1281], ["O", 0.4134, 0.1902, 0.4736], ["O", 0.0006, 0.7656, 0.3073], ["Y", 0.5584, 0.0465, 0.1652], ["Y", 0.8754, 0.8185, 0.4781], ["O", 0.3907, 0.7074, 0.934], ["O", 0.1263, 0.4924, 0.999], ["O", 0.1324, 0.1849, 0.931], ["Y", 0.2009, 0.673, 0.8931], ["Y", 0.3973, 0.6514, 0.6002], ["Y", 0.4891, 0.3726, 0.4448], ["O", 0.2075, 0.0183, 0.4215], ["Y", 0.8272, 0.0968, 0.3321], ["Y", 0.2826, 0.185, 0.3145], ["O", 0.474, 0.7462, 0.4529], ["O", 0.1208, 0.5378, 0.2629], ["O", 0.3617, 0.4899, 0.5196], ["O", 0.8801, 0.5036, 0.3093], ["O", 0.1694, 0.7402, 0.0674], ["O", 0.8951, 0.8576, 0.6676], ["Y", 0.6219, 0.8139, 0.3468], ["Ge", 0.7698, 0.5346, 0.4184], ["O", 0.4217, 0.9346, 0.0572], ["Ge", 0.3889, 0.932, 0.7492], ["Y", 0.5028, 0.248, 0.771], ["Y", 0.3235, 0.1046, 0.0139], ["Y", 0.7503, 0.2567, 0.5991], ["O", 0.0555, 0.6818, 0.7774], ["Y", 0.1077, 0.8288, 0.6597], ["O", 0.7471, 0.6841, 0.4156], ["O", 0.3081, 0.3161, 0.0328], ["Y", 0.8324, 0.9561, 0.0597], ["Y", 0.3411, 0.8802, 0.4287], ["Y", 0.038, 0.1834, 0.1133], ["Y", 0.7316, 0.9593, 0.7018], ["O", 0.1892, 0.0745, 0.1612], ["O", 0.2445, 0.8009, 0.2933], ["O", 0.7227, 0.9608, 0.2381], ["O", 0.7065, 0.311, 0.7921], ["O", 0.8365, 0.5616, 0.7906], ["O", 0.1179, 0.0251, 0.6803], ["O", 0.5803, 0.3651, 0.6155], ["O", 0.6843, 0.1907, 0.4247], ["O", 0.5344, 0.6265, 0.7235], ["O", 0.8889, 0.1254, 0.9842], ["O", 0.5899, 0.638, 0.9492], ["O", 0.9107, 0.242, 0.4806], ["O", 0.3836, 0.3608, 0.2771], ["Y", 0.2503, 0.4423, 0.1683], ["Y", 0.5661, 0.8436, 0.9483], ["O", 0.1408, 0.2912, 0.2486], ["Y", 0.1344, 0.6608, 0.4066], ["O", 0.6651, 0.0144, 0.0072], ["O", 0.7387, 0.8553, 0.8686], ["Y", 0.2086, 0.4, 0.6041], ["Y", 0.018, 0.6494, 0.1579], ["O", 0.3908, 0.9682, 0.5961], ["O", 0.6483, 0.2293, 0.1452], ["O", 0.2406, 0.7431, 0.5447], ["O", 0.3594, 0.07, 0.8046], ["O", 0.8047, 0.4856, 0.56], ["O", 0.0843, 0.487, 0.5019], ["O", 0.0707, 0.4224, 0.7572], ["O", 0.6173, 0.4785, 0.1321], ["O", 0.2702, 0.8299, 0.7719], ["O", 0.6548, 0.4518, 0.3683], ["Y", 0.9461, 0.4787, 0.9223], ["Y", 0.558, 0.0645, 0.495], ["O", 0.7056, 0.9244, 0.5036], ["O", 0.1646, 0.2401, 0.5184], ["O", 0.5682, 0.7468, 0.1592], ["O", 0.9115, 0.6402, 0.0127], ["Y", 0.2809, 0.1269, 0.6167], ["O", 0.8713, 0.1104, 0.6993], ["Y", 0.0966, 0.9412, 0.2792], ["Y", 0.7242, 0.2096, 0.9573], ["Y", 0.6658, 0.4894, 0.7417], ["Ge", 0.455, 0.5848, 0.8589], ["O", 0.4002, 0.5755, 0.1304], ["O", 0.3109, 0.2871, 0.7202], ["O", 0.5154, 0.1987, 0.9522], ["O", 0.4998, 0.9621, 0.3411], ["Y", 0.0055, 0.0716, 0.8396], ["O", 0.6174, 0.1161, 0.6674], ["O", 0.9565, 0.989, 0.4214], ["Y", 0.8825, 0.7496, 0.8526], ["Y", 0.2188, 0.362, 0.8799], ["O", 0.498, 0.4374, 0.8768]]}, "run_times": ["r²SCAN and HSE06 on the channel's crystal in our DFT code (8 atoms): 8 s on 16 vCPUs (Intel Xeon).", "melt, quench and vibrations of the glass with PET-MAD, 6 runs (102 atoms): 1,871 to 2,414 s each on 4 vCPUs (AMD EPYC).", "r²SCAN relaxation of the glass in our DFT code, 6 runs (102 atoms): 98 to 624 s each on 16 vCPUs (AMD EPYC, Intel Xeon).", "levels of the glass in our DFT code, once with HSE06 and twice with dielectric-dependent PBE0, 6 runs (102 atoms): 243 to 531 s each on 16 vCPUs (AMD EPYC, Intel Xeon).", "melt and quench of the insulator on the channel with PET-MAD, 10 runs (277 atoms): 1,085 to 1,620 s each on 16 vCPUs (AMD EPYC, Intel Xeon).", "r²SCAN relaxation of the stack in our DFT code, 10 runs (373 atoms): 204 to 684 s each on 16 vCPUs (AMD EPYC, Intel Xeon)."]}